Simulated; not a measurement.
{"formula": "Ta3CSb", "space_group": "Cmcm", "property": "relaxed structure and formation energy", "method": {"name": "r²SCAN", "program": "dft", "known_error": "On compounds other than oxides and halides in our tests, it missed measured formation enthalpies by 0.06 eV per atom and volumes by 1.6% on average. Its competing phases and elements may have used any of our builds. Put on one zero, their energies agreed within 0.13 meV per atom in nine of ten, but about one magnetic run in fifty ended in another state."}, "notes": ["The values with spin–orbit coupling rest on a further run, with no atom moved. All the others leave it out.", "The hull is built from a list of measured and predicted phases of these elements, in the same method. Most of those were relaxed by a learned potential and then loosely by DFT, which in a few left the potential's cell as it was.", "In our tests the cohesive energies of 22 transition metals missed by 0.4 eV per atom on average, and a compound carries its elements' errors in proportion.", "The states at the Fermi level are averaged over about 0.1 eV.", "A label such as Ta1 counts that element's sites, in the structure's order.", "Our list of phases has no other structure of this formula, so none was compared."], "values": {"formation_energy_eV_per_atom": -0.307, "energy_above_hull_meV_per_atom": 192, "cohesive_energy_eV_per_atom": 7.11, "band_gap_eV": 0.0, "states_at_fermi_level_per_eV_per_atom": 0.42, "unenhanced_sommerfeld_coefficient_mJ_per_K2_per_mol_of_atoms": 0.99, "density_g_per_cm3": 13.87, "volume_Å3_per_atom": 16.2, "magnetic_order": "none", "formation_energy_with_spin_orbit_eV_per_atom": -0.311, "band_gap_with_spin_orbit_eV": 0.0, "states_at_fermi_level_with_spin_orbit_per_eV_per_atom": 0.43, "dimensions_of_bonding": 3, "is_polar": false, "nearest_neighbours_Å": {"Ta–C": 2.12, "Ta–Sb": 2.86}, "neighbours": {"Ta1": "2 C at 2.12 Å (157° apart), 2 Sb at 2.86 Å and 10 Ta (4 at 2.96, 4 at 3.18 and 2 at 3.38 Å)", "Ta2": "2 C at 2.22 Å (99° apart), 3 Sb (1 at 2.86 and 2 at 2.88 Å) and 10 Ta at 2.87 to 3.57 Å", "C": "6 Ta (2 at 2.12 and 4 at 2.22 Å) [CTa₆ octahedron, angles 81 to 99°]", "Sb": "8 Ta (4 at 2.86 and 4 at 2.88 Å) and 2 Sb at 3.38 Å"}, "lowest_mixture_of_other_formulas": [{"formula": "Ta2C", "space_group": "P-3m1", "share_of_atoms": 0.6, "formation_energy_eV_per_atom": -0.698, "structure_is_from": "the Materials Project"}, {"formula": "Ta5Sb4", "space_group": "I4/m", "share_of_atoms": 0.3, "formation_energy_eV_per_atom": -0.208, "structure_is_from": "the Materials Project"}, {"formula": "TaSb2", "space_group": "C2/m", "share_of_atoms": 0.1, "formation_energy_eV_per_atom": -0.18, "structure_is_from": "the Materials Project"}], "energy_above_that_mixture_meV_per_atom": 192}, "structure": {"cell": {"a": 3.38, "b": 11.515, "c": 8.327}, "sites": [["Ta", "4c", 0, 0.0368, 0.25], ["Ta", "8f", 0, 0.3811, 0.0523], ["C", "4a", 0, 0, 0], ["Sb", "4c", 0, 0.7374, 0.25]], "relaxed_in": "r²SCAN", "before_relaxation": {"source": "a guess, made by putting other elements into a structure that a learned potential had relaxed, and scaling its cell", "space_group": "Cmcm", "cell": {"a": 3.498, "b": 11.136, "c": 8.559}, "sites": [["Ta", "4c", 0, 0.0693, 0.25], ["Ta", "8f", 0, 0.3655, 0.0593], ["C", "4a", 0, 0, 0], ["Sb", "4c", 0, 0.7462, 0.25]]}}, "notes_on_the_results": {"notes": ["DFT reaches this structure both by itself and after a learned potential has taken the relaxation's first steps. No distortion of lower symmetry was looked for, except any that an order of spins or orbitals brings, so the crystal may be unstable against one.", "The formation energy is relative to bcc Ta, graphite and rhombohedral Sb.", "No lower state came from starting with parallel spins."]}, "run_times": {"relaxation_and_ground_state": ["The learned potential PET-MAD, first guess at the structure, which DFT may not use (10 atoms): 13 s on 4 vCPUs (AMD EPYC).", "r²SCAN single point, 6 runs (10 atoms): from 11 s (81 k-points, spin-polarised) to 24 s (270 k-points, spin-polarised, light settings) on 4 vCPUs, summing to 99 s.", "r²SCAN relaxation (10 atoms, 288 k-points, 7 steps): 14 s on 16 vCPUs (AMD EPYC).", "r²SCAN relaxation (10 atoms, 96 k-points, 7 steps): 20 s on 4 vCPUs (AMD EPYC).", "r²SCAN single point with band energies (10 atoms, 288 k-points, bands at 238 k-points): 13 s on 16 vCPUs (AMD EPYC).", "r²SCAN single point with density of states (10 atoms, 108 k-points, 864-point k-mesh for the density of states): 13 s on 16 vCPUs (AMD EPYC).", "r²SCAN+SOC single point with density of states (10 atoms, 108 k-points, 864-point k-mesh for the density of states): 24 s on 16 vCPUs (AMD EPYC).", "Together these used 26 vCPU-minutes."]}}